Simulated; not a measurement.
{"formula": "Rb2MgSnSe4", "space_group": "I-42m", "property": "refractive index and optical absorption", "method": {"name": "r²SCAN+rVV10 by independent particles, moved to HSE06's gap, without excitons, local fields, phonons or spin–orbit coupling", "program": "dft", "known_error": "In our tests on 54 crystals with direct gaps over 1.2 eV, it missed the refractive index measured below the gap by 3% on average, while Abbe numbers were about a quarter too high, and absorption near the edge was often only half the measured."}, "notes": ["The onsets share the error of HSE06's gap. In our tests on 150 semiconductors to which it gave 1 to 4 eV, HSE06 missed the measured gap by 0.3 eV on average, and was up to about 1 eV too narrow in ionic ones.", "The remaining notes are on the crystal's structure and ground state.", "The gap in r²SCAN+rVV10 is typically 20 to 30% too narrow, by our tests.", "With spin–orbit coupling a gap in r²SCAN+rVV10 is usually too narrow, so it needn't be nearer the real one than the gap without."], "caution": "Some of these results are doubtful; see the notes after them.", "values": {"refractive_index_at_long_wavelengths": 2.23, "electronic_permittivity": 4.99, "refractive_index_at_589_nm": 2.37, "refractive_index_at_589_nm_by_polarisation": {"across c": 2.31, "along c": 2.49}, "birefringence_at_long_wavelengths": 0.156, "birefringence_at_589_nm": 0.184, "abbe_number": 11, "onset_of_direct_absorption_at_1_per_μm_eV": 2.98, "onset_above_band_gap_eV": 0.03, "onset_of_direct_absorption_at_10_per_μm_eV": 3.38, "direct_absorption_at_589_nm_per_μm": 0, "efficiency_of_an_ideal_solar_cell_0.5_μm_thick_by_direct_absorption_percent": 4.7}, "structure": {"cell": {"a": 8.284, "c": 6.87}, "sites": [["Rb", "4c", 0, 0.5, 0], ["Mg", "2a", 0, 0, 0], ["Sn", "2b", 0, 0, 0.5], ["Se", "8i", 0.1651, 0.1651, 0.2582]], "relaxed_in": "r²SCAN+rVV10", "starting_structure": "a calculated one, made by putting other elements into a structure from the Materials Project or the Crystallography Open Database and relaxing it with the learned potential PET-OMat"}, "ground_state": {"method": "r²SCAN+rVV10", "program": "dft", "energy_above_hull_meV_per_atom": 0, "magnetic_order": "none"}, "notes_on_the_results": {"notes": ["Every transition is moved up by 0.50 eV, which makes the least direct gap 2.95 eV, as in HSE06. That is also its band gap.", "The transition across r²SCAN+rVV10's least direct gap, at Γ, is allowed: its Kane energy 2|p|²/m is 3.97 eV, as a mean over polarisations (6.0 across c and 0.00 along c). That is summed over the 2 transitions within about 0.03 eV of the lowest.", "Some polarisation reaches 1 per μm at 2.96 eV, and at 3.29 eV all of them do, a spread of 0.32 eV. By axis, it is first reached at 2.96 eV across c and 3.29 eV along c.", "Up to 10 eV, the mean ε₂, smoothed by 0.1 eV, has peaks of 4.4 at 3.7 eV, 9.1 at 5.4 eV and 7.6 at 7.2 eV.", "Sunlight (AM1.5G) offers 2.1 mA/cm² above the band gap of 2.95 eV, of which a film 500 nm thick on a mirror, with no reflection at its front, absorbs 1.9. With only the radiative loss of a perfect absorber with that gap, a film's efficiency would be 4.7%.", "Spin–orbit coupling, which is left out, narrows the least direct gap by 0.14 eV, and may move the onsets by as much."]}, "run_times": {"this_property": ["HSE06 single point with band energies (8 atoms, 45 k-points, bands at 5 k-points): 14 s on 16 vCPUs (AMD EPYC).", "r²SCAN+rVV10 single point with independent-particle optics (8 atoms, 4×4×4 k-mesh, 95 bands, k·p interpolation between the k-points): 46 s on 4 vCPUs (AMD EPYC).", "r²SCAN+rVV10 single point with independent-particle optics (8 atoms, 4×4×4 k-mesh, 1 k-point for the optics, 16 empty bands): 15 s on 4 vCPUs (AMD EPYC).", "Together these used 7.8 vCPU-minutes."]}}